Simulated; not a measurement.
{"series": "The Σ53 (950)[001] symmetric tilt boundary in bcc crystals", "what_changes": "the crystal", "about": "These values are gathered from the members' own records, and the series may have further members that aren't given here. A pair of members is compared in the methods that have both. The methods disagree on it if two put it in opposite orders, each by more than any stated margin, and it's otherwise too close to tell if one is within that margin. Signs are counted likewise. A percentage is null where the mean size is within the margin. Agreement between methods doesn't show that they're right.", "quantities": [{"quantity": "the boundary's energy, in J/m²", "methods_and_checks": ["DFT at 0 K in the DFT code, on the lowest form that a search with potentials found, but for any that was set aside. r²SCAN relaxed it, and PBEsol and RPBE are single points, scaled to their own bulk volumes. The parted faces keep the boundary's repeat, with no larger reconstruction, and may keep part of the boundary. This sort missed its lab check, of clean boundaries in metals. The median of three of our higher-energy boundaries stood for a polycrystal. The energies were measured hot, and ours are at 0 K. Works of separation are unchecked."], "members": [{"member": "Mo", "r²SCAN": 2.23, "PBEsol": 2.163, "RPBE": 1.992}, {"member": "Ta", "note": "The grains are distorted even in their middles (an atom's neighbours lie up to 0.16 Å from their places), so the two boundaries interact. ", "r²SCAN": 1.515, "PBEsol": 1.545, "RPBE": 1.41}, {"member": "W", "r²SCAN": 2.915, "PBEsol": 2.772, "RPBE": 2.588}], "agreement": {"margin": 0.02, "all methods": {"on_each_member's_sign": {"agree": 3, "disagree": 0}, "on_each_pair's_order": {"agree": 3, "disagree": 0}}, "PBEsol against r²SCAN": {"on_each_member's_sign": {"agree": 3, "disagree": 0}, "on_each_pair's_order": {"agree": 3, "disagree": 0}, "mean_difference": -0.06, "mean_absolute_difference_as_percent_of_the_mean_size": 3.6, "mean_absolute_difference_in_changes_between_members_as_percent_of_their_mean_size": 12.4}, "RPBE against r²SCAN": {"on_each_member's_sign": {"agree": 3, "disagree": 0}, "on_each_pair's_order": {"agree": 3, "disagree": 0}, "mean_difference": -0.223, "mean_absolute_difference_as_percent_of_the_mean_size": 10.1, "mean_absolute_difference_in_changes_between_members_as_percent_of_their_mean_size": 15.9}}}, {"quantity": "the work of separation, in J/m²", "methods_and_checks": ["DFT at 0 K in the DFT code, on the lowest form that a search with potentials found, but for any that was set aside. r²SCAN relaxed it, and PBEsol and RPBE are single points, scaled to their own bulk volumes. The parted faces keep the boundary's repeat, with no larger reconstruction, and may keep part of the boundary. This sort missed its lab check, of clean boundaries in metals. The median of three of our higher-energy boundaries stood for a polycrystal. The energies were measured hot, and ours are at 0 K. Works of separation are unchecked."], "members": [{"member": "Mo", "r²SCAN": 4.43, "PBEsol": 4.72, "RPBE": 3.81}, {"member": "Ta", "note": "The grains are distorted even in their middles (an atom's neighbours lie up to 0.16 Å from their places), so the two boundaries interact. ", "r²SCAN": 3.94, "PBEsol": 4.05, "RPBE": 3.35}, {"member": "W", "r²SCAN": 5.03, "PBEsol": 5.23, "RPBE": 4.37}], "agreement": {"margin": 0.04, "all methods": {"on_each_member's_sign": {"agree": 3, "disagree": 0}, "on_each_pair's_order": {"agree": 3, "disagree": 0}}, "PBEsol against r²SCAN": {"on_each_member's_sign": {"agree": 3, "disagree": 0}, "on_each_pair's_order": {"agree": 3, "disagree": 0}, "mean_difference": 0.2, "mean_absolute_difference_as_percent_of_the_mean_size": 4.5, "mean_absolute_difference_in_changes_between_members_as_percent_of_their_mean_size": 16.5}, "RPBE against r²SCAN": {"on_each_member's_sign": {"agree": 3, "disagree": 0}, "on_each_pair's_order": {"agree": 3, "disagree": 0}, "mean_difference": -0.623, "mean_absolute_difference_as_percent_of_the_mean_size": 14.0, "mean_absolute_difference_in_changes_between_members_as_percent_of_their_mean_size": 6.4}}}, {"quantity": "the excess volume, in Å³/Å²", "methods_and_checks": ["DFT at 0 K in the DFT code, on the lowest form that a search with potentials found, but for any that was set aside. r²SCAN relaxed it, and PBEsol and RPBE are single points, scaled to their own bulk volumes. The parted faces keep the boundary's repeat, with no larger reconstruction, and may keep part of the boundary. This sort missed its lab check, of clean boundaries in metals. The median of three of our higher-energy boundaries stood for a polycrystal. The energies were measured hot, and ours are at 0 K. Works of separation are unchecked."], "members": [{"member": "Mo", "r²SCAN": 0.25}, {"member": "Ta", "note": "The grains are distorted even in their middles (an atom's neighbours lie up to 0.16 Å from their places), so the two boundaries interact. ", "r²SCAN": 0.25}, {"member": "W", "r²SCAN": 0.32}]}]}